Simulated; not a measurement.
{"formula": "Y3RuCu", "space_group": "Pmmn", "property": "Bader charges", "method": {"name": "r²SCAN, with Bader's analysis of the density", "program": "our DFT code", "known_error": "In our tests on over 100 crystals, our DFT code's and VASP's mean charges of an element differed by 0.01 e in the median, and by about 0.3 e at most, in perchlorates, where our DFT code's match a calculation with all the electrons."}, "notes": ["Sites are numbered by element in the order of the structure's list, and are given only where an element's atoms differ by 0.05 e or more.", "A Bader charge is not an oxidation state: in a salt it's usually smaller, and in an alloy it also counts how the atoms share the space.", "Our own script averages the atoms' charges, and gives any maximum of the density on a bond between two like atoms of a non-metal or metalloid to those atoms.", "Electrons between the atoms, as in an electride, count as an atom's unless the density has a maximum there."], "values": {"mean_charges_e": {"Y": 1.34, "Ru": -2.45, "Cu": -1.58}, "charges_of_unlike_sites_e": {"Y1": 1.15, "Y2": 1.44}, "mean_basin_volumes_Å3": {"Y": 19.0, "Ru": 32.9, "Cu": 28.5}}, "structure": {"origin_choice": 2, "cell": {"a": 4.081, "b": 9.022, "c": 6.435}, "sites": [["Y", "2a", 0.25, 0.25, 0.2415], ["Y", "4e", 0.25, 0.0583, 0.7247], ["Ru", "2b", 0.25, 0.75, 0.4658], ["Cu", "2b", 0.25, 0.75, 0.0677]], "relaxed_in": "r²SCAN", "starting_structure": "a calculated one from the Alexandria database"}, "ground_state": {"method": "r²SCAN", "program": "our DFT code", "energy_above_hull_meV_per_atom": 78, "magnetic_order": "none"}, "run_times": {"this_property": ["Our DFT code, r²SCAN single point with Bader charges (10 atoms, 360 k-points): 46 s on 4 vCPUs (AMD EPYC)."]}}